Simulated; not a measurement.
{"formula": "MgCdO2", "space_group": "Cm", "property": "point defect", "of": {"defect": "Fe on Mg's site", "site": ["Mg", "2a", 0.2581, 0, 0.7583]}, "method": {"name": "r²SCAN supercell at one k-point, searched from several starting structures in PBEsol, relaxed in VASP, given its energies by single points in our DFT code, corrected for its size, and set against HSE06's band edges", "program": "VASP 6.6.1 for the supercells' structures, with our DFT code for their energies, our DFT code for the band edges and the permittivity, and pydefect 0.10.1 for the correction", "known_error": "Twenty-nine levels of Ti to Cu, nearly all in tetrahedral semiconductors, were 0.2 eV from measured ones on average, but both in gaps of over 3.5 eV were 0.8 too high; formation energies were 0.5 eV off for Schottky and Frenkel pairs, nearly all in halides, and a like calculation of neutral oxygen vacancies was 0.8 eV off. All those tests but the oxygen vacancies' had VASP's energies for the supercells, and not our DFT code's. The cells weren't relaxed again in our DFT code, which would usually change the energies only slightly."}, "notes": ["The remaining notes are on the crystal's structure and ground state.", "The gap of an oxide of Zn, Cd, In or tetravalent Sn in r²SCAN is often half the real one."], "caution": "Some of these results are doubtful; see the notes after them.", "values": {"host_band_gap_eV": 2.42, "stable_charges": [2, 1, 0], "further_charges_may_be_stable": true, "transition_levels": [{"charges": "+2/+1", "above_valence_band_eV": 0.11, "below_conduction_band_eV": 2.31}, {"charges": "+1/0", "above_valence_band_eV": null, "below_conduction_band_eV": null}], "formation_energy_with_fermi_level_at_valence_band_top_eV": {"+2": -2.82, "+1": -2.72, "0": null}, "formation_energy_with_fermi_level_in_mid_gap_eV": -1.51, "growth_for_these_energies": {"favours_the_defect": "most", "chemical_potentials_from_elements_at_0_K_eV": {"Fe": -0.54, "Mg": -3.43}, "in_equilibrium_with": ["the phases into which the crystal would decompose, in its place", "elemental Cd", "solid CdO from the Materials Project", "solid MgO from the Materials Project", "solid MgFe₂O₄ from the Materials Project"]}, "unpaired_electrons": {"+2": 4, "+1": 5}}, "structure": {"cell": {"a": 11.229, "b": 3.363, "c": 5.952, "beta": 99.67}, "sites": [["Mg", "2a", 0, 0, 0], ["Mg", "2a", 0.2581, 0, 0.7583], ["Cd", "2a", 0.5074, 0, 0.5137], ["Cd", "2a", 0.7488, 0, 0.2342], ["O", "2a", 0.0811, 0, 0.7308], ["O", "2a", 0.3088, 0, 0.4593], ["O", "2a", 0.549, 0, 0.1668], ["O", "2a", 0.8222, 0, 0.9148]], "relaxed_in": "r²SCAN", "starting_structure": "a calculated one from the Alexandria database"}, "ground_state": {"method": "r²SCAN", "program": "our DFT code", "energy_above_hull_meV_per_atom": 121, "magnetic_order": "none"}, "notes_on_the_results": {"notes": ["Its formation energy is below zero at every Fermi level, so either the crystal takes up this defect in bulk, or a competing phase that would limit it isn't listed.", "Charges from +2 to −2 were calculated, in a supercell of 72 atoms whose images lie 10.1 Å apart. There, at one mean-value k-point, away from Γ, VASP relaxed 26 defect structures with PBEsol, and then, with r²SCAN, the best at each charge that the defect held. A relaxation stops, often at its first step in the second functional, once it is predicted to gain under 4 meV more in the first or 8 meV in the second, and that gain is counted. One that runs out of steps may have up to 50 meV left. The size correction (after Kumagai and Oba) uses a static permittivity of 7.3 to 8.1 by axis. Of two sites it is on the one that is lowest at a charge of 0, by 0.04 eV in PBEsol. Its other charges were started only there, and on another site its levels may differ.", "Aligned by the mean electrostatic potential, HSE06's valence-band top lies 0.72 eV below r²SCAN's, and its conduction-band bottom 0.25 eV above r²SCAN's, whose gap is 1.45 eV with the supercell's settings. Unless it is said below, a deep level stays put while those edges move, so its depth changes by that edge's shift.", "The formation energies and levels are from single points in our DFT code with r²SCAN, at the same k-point, on the structures that VASP relaxed: the perfect cell's and the defect's at charges of +2, +1 and −2. The elements' energies are our DFT code's too, as the chemical potentials are. The structures, the spins, the orbitals that decide which states count and the band masses are VASP's. So are r²SCAN's own gap and band edges above, and the energy by which the perfect crystal traps a carrier, which therefore compares only roughly with the energies here. Any other structure's energy is VASP's, plus the two codes' difference at the nearest of those charges.", "The level (+1/0) isn't given: a further electron may well be held like the one before it, but this method can't show how deeply. It isn't known whether the defect can turn negative.", "At a charge of +1, with five unpaired electrons and 84% of the atoms' spin on one Fe, it has 4 O at 1.87 to 1.92 Å, where Mg had 4 O at 1.96 to 2.00 Å. At a charge of +2, with four unpaired electrons and 85% of the atoms' spin on one Fe, it has 4 O at 1.78 to 1.85 Å, where Mg had 4 O at 1.96 to 2.00 Å.", "These energies put the crystal 121 meV per atom above its competing phases of other formulas, so it is taken as level with them, which narrows the chemical potentials' range or fixes them.", "Where Fe has a partly filled d or f shell, its levels are less sure, since r²SCAN misplaces such a shell. That near the valence-band top, and at so high a charge, (+2/+1) may not lie in the gap at all, given the error of the correction for the cell's size.", "These further numbers aren't settled. A state at a charge of 0 isn't counted, since some of the charge is in a band. If it is counted, then by r²SCAN's own states, at +2, +1, 0 and −2, (+1/0) lies 2.14 eV inside the conduction band. A carrier in a wide orbital is counted from its band edge there, and moves with it from r²SCAN to HSE06. The energy of so spread an electron depends on the cell. At its one k-point, the perfect crystal's lowest empty level lies 0.95 eV above the conduction-band bottom.", "These numbers aren't settled, and are only for information. With the Fermi level at the valence-band top, the formation energy came out at −0.36 eV or less at a charge of 0. A bound isn't a run's energy, but that of the next charge with a weakly bound carrier added.", "With the Fermi level at the valence-band top, the formation energy is 10.52 eV at a charge of −2. By these runs that charge is never stable, and in a larger cell the defect may not keep it.", "O₂ is taken as no richer than at 1000 K and 1 bar, and all else is at 0 K. No growth is in equilibrium with so unstable a crystal. Its own atoms' chemical potentials are on average 0.12 eV higher than those that are used, and one element's may be many times that, which would shift the formation energies, but not the levels.", "The level (+2/+1) lies inside r²SCAN's own valence band, and would leave the gap if it moved with that edge to HSE06's. By this method, the last hole at a charge of +2 is bound hardly more deeply, if at all, than one that traps itself in the perfect crystal, which gains perhaps 0.16 eV with its self-interaction avoided. So it may belong or pass to the host, and that charge may not be stable. An electron that might trap itself beside it wasn't sought. Only the nearest neighbours are listed, so longer bonds may be left out. HSE06 often makes so wide a gap too narrow, by a few tenths of an eV or, in the widest, by over 2 eV, so levels may lie further from one edge or both than is given, and one just inside the true gap may be missed. The edges' error also passes into the formation energies of charged states, and of those with a shallow or localised carrier.", "The remaining notes are on the crystal's structure and ground state.", "Another structure of this formula, one from OQMD in space group R-3m, lies 62 meV per atom below the crystal."]}, "run_times": {"this_property": ["Our DFT code, r²SCAN single point (8 atoms, 80 k-points): 5 s on 4 vCPUs (AMD EPYC).", "Our DFT code, HSE06 single point (8 atoms, 128 k-points): 41 s on 16 vCPUs (AMD EPYC).", "Our DFT code, r²SCAN single point with band energies (8 atoms, 225 k-points, bands at 4 k-points): 7 s on 4 vCPUs (AMD EPYC).", "Our DFT code, r²SCAN DFPT Γ-point phonons, permittivity and Born charges with their ground state (8 atoms, 216 k-points, further k-points of its own for the field's response): 83 s on 16 vCPUs (AMD EPYC).", "pydefect, finite-size charge corrections, 24 runs: 2 to 3 s each on 4 vCPUs (AMD EPYC), summing to 53 s.", "Our DFT code, r²SCAN single point, 4 runs (72 atoms, 1 k-point): from 43 s (charged cell) to 74 s (spin-polarised, charged cell) on 4 vCPUs (Intel Xeon), summing to 3.6 min.", "Its runs, timed or not, include those on the perfect crystal, and any on an element, but not those behind its hull of competing phases."]}}